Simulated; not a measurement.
{"formula": "MnInTiTe3", "space_group": "P2_1/m", "property": "refractive index and optical absorption", "method": {"name": "r²SCAN+rVV10 by independent particles, moved to HSE06's gap, without excitons, local fields, phonons or spin–orbit coupling", "program": "dft", "known_error": "We have no test on magnets, and in our tests on 54 other crystals with direct gaps over 1.2 eV, it missed the refractive index measured below the gap by 3% on average."}, "notes": ["Spin–orbit coupling, which is left out, narrows the band gap by an estimated 0.06 eV, and may move the onsets by as much.", "HSE06 can hold up moments and open a false gap in a compound that is really a metal, as many with one d electron or a mixed valence are.", "The onsets share the error of HSE06's gap. In our tests on 44 magnetic insulators of 3d metals, HSE06 missed the measured gap, mostly an edge of absorption, by 0.7 eV on average, and was usually too wide.", "The remaining notes are on the crystal's structure and ground state.", "r²SCAN+rVV10 can choose the wrong magnetic order, or give one to a crystal that really has none."], "caution": "Some of these results are doubtful; see the notes after them.", "values": {"refractive_index_at_long_wavelengths": 3.98, "electronic_permittivity": 15.8, "refractive_index_at_589_nm": 4.36, "refractive_index_at_589_nm_by_polarisation": {"at 27° from c": 4.09, "along b": 4.41, "at 41° from a": 4.59}, "birefringence_at_long_wavelengths": 0.291, "birefringence_at_589_nm": 0.497, "abbe_number": null, "onset_of_direct_absorption_at_1_per_μm_eV": 0.87, "onset_above_band_gap_eV": 0.08, "onset_of_direct_absorption_at_10_per_μm_eV": 1.29, "direct_absorption_at_589_nm_per_μm": 30, "efficiency_of_an_ideal_solar_cell_0.5_μm_thick_by_direct_absorption_percent": 24.0}, "structure": {"cell": {"a": 4.073, "b": 10.775, "c": 7.662, "beta": 103.91}, "sites": [["Mn", "2e", 0.4873, 0.25, 0.0765], ["In", "2e", 0.2051, 0.25, 0.4816], ["Ti", "2a", 0, 0, 0], ["Te", "2e", 0.8918, 0.25, 0.8462], ["Te", "4f", 0.3678, 0.5424, 0.7353]], "relaxed_in": "r²SCAN+rVV10", "starting_structure": "a calculated one from the Open Quantum Materials Database"}, "ground_state": {"method": "r²SCAN+rVV10", "program": "dft", "energy_above_hull_meV_per_atom": 68, "magnetic_order": "antiferromagnetic"}, "notes_on_the_results": {"notes": ["Every transition is moved up by 0.50 eV, which makes the least direct gap 0.85 eV, as in HSE06. The band gap in HSE06 is 0.79 eV, and without phonons nothing is absorbed between the two.", "The transition across r²SCAN+rVV10's least direct gap is weak: its Kane energy 2|p|²/m is 0.09 eV, as a mean over polarisations. That is summed over the 2 transitions within about 0.03 eV of the lowest. The first transition at that point whose mean Kane energy is 1 eV or more lies 1.65 eV higher.", "Some polarisation reaches 1 per μm at 0.85 eV, and at 1.02 eV all of them do, a spread of 0.17 eV. The first polarisation lies along b and the last nearly perpendicular to the bc plane, 90° apart.", "Up to 8 eV, the mean ε₂, smoothed by 0.1 eV, has a peak of 16 at 2.7 eV.", "Light of 589 nm lies above the direct gap, so the index there is the real part of a complex one, which we haven't tested and which can change fast with the wavelength. The mean index doesn't rise from 656 nm to 486, where it is 4.08 and 3.99, so it has no Abbe number.", "Sunlight (AM1.5G) offers 55.3 mA/cm² above the band gap of 0.79 eV, of which a film 500 nm thick on a mirror, with no reflection at its front, absorbs 51.8 by direct transitions. With only the radiative loss of a perfect absorber with that gap, a film's efficiency would be 24.0%. That is as uncertain as the absorption near the edge.", "The shift exceeds the gap that it corrects, so the strength of the absorption near the edge is uncertain. Where that absorption is strong, the index is uncertain too, even at long wavelengths. In a magnet one shift for all transitions is crude, and those within an ion's own shell, which colour many such crystals, are missing. If p, d or f levels of Te form a band edge, spin–orbit coupling mixes them, which can brighten a weak or forbidden transition, though not one that parity forbids, and can shrink the spread between polarisations.", "The remaining notes are on the crystal's structure and ground state.", "The crystal's relaxation began in space group Cmcm with 12 atoms in the primitive cell, and didn't keep that symmetry.", "The ground state's band edges weren't searched for again with spin–orbit coupling, so its gap with that may be too wide.", "Calculated moments can open a gap as narrow as this crystal's in one that is really a metal, as r²SCAN's do in TaSe₂, though a real gap may also be wider."]}, "run_times": {"this_property": ["HSE06 single point with band energies, 4 runs (24 atoms, 12 k-points, spin-polarised): from 79 s (bands at 10 k-points) to 2.6 min (bands at 14 k-points) on 32 vCPUs, summing to 8.3 min.", "PBEsol+U single point, 2 runs (24 atoms, 4 k-points, spin-polarised): 22 to 31 s each on 4 vCPUs (Intel Xeon).", "PBEsol+U search for the lowest filling of the orbitals (24 atoms, 4 k-points, spin-polarised, light settings): 6.2 min on 4 vCPUs (Intel Xeon).", "r²SCAN+rVV10 single point with independent-particle optics (24 atoms, 60 k-points, 30-point k-mesh for the optics, 333 bands, k·p interpolation between the k-points, spin-polarised): 2.6 min on 16 vCPUs (AMD EPYC).", "r²SCAN+rVV10 single point with independent-particle optics (24 atoms, 60 k-points, 1 k-point for the optics, 71 empty bands, spin-polarised): 88 s on 16 vCPUs (AMD EPYC).", "Together these used 6.0 vCPU-hours."]}}